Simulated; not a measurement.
{"material": "amorphous SiO₂/largely crystalline HfO₂ with an oxide layer of 75% B and 25% Nb", "family": "dipole layers between amorphous silica and largely crystalline hafnia", "design": {"dopant": "Nb", "codopant": "B", "share": 75}, "added_cations_1e14_per_cm2": {"B": 5.44, "Nb": 1.81}, "method": "Learned potentials made this structure. NEP89 quenched the two films, and PET-MAD relaxed them, and then, with every mass set to 25 u, melted the middle of the stack at 5000 K, held it at 3200 K for 4.5 ps, cooled it to 1400 K in 9 ps and then to 100 K, and relaxed it. r²SCAN at 500 eV (PAW, Γ point, dipole correction) then relaxed it for up to 12 steps, towards 0.12 eV/Å. Atoms tagged 0 stayed where the potentials put them, and those tagged 2 moved as one body. The undoped stacks' and crystalline oxides' values were calculated beforehand in the DFT code, with the same PAW files. A threshold shift is the vacuum step of a blank, which is the same stack with a layer of HfO₂, less this stack's.", "check_against_measurements": "This method missed its check: for six elements, differences between mean shifts were 0.32 V off, where 0.25 was allowed and predicting no change gives 0.44. That supports a large change's direction, and not its size. The other quantities are unchecked. No measured shift was compared for B. No measured shift was compared for Nb.", "limits": "There is no silicon channel, gate metal or fixed charge, and the layer was put at the interface by hand. The potentials have no explicit long-range electrostatics. PET-MAD's energies favour large dipoles more than r²SCAN's do, so it probably exaggerates differences between layers. The slab's free faces can set its gap. The melt's height is fixed by an assumed volume for each oxide, which the added thickness mostly repeats.", "note": "This is one small glass. Its step scatters from glass to glass by 0.6 to 1.2 V, depending on the layer, so only the mean of many is a prediction. A state's shares are as the DFT code divides it among the atoms, and another division would give other shares.", "zero_of_the_shifts": "The blank only adds HfO₂ to HfO₂, which should shift nothing, yet its vacuum step lies 0.26 ± 0.05 V from that of the stack with no layer, for an unknown cause. So the zero of these shifts is unsure by about that much, and those from the blank were mostly more negative than the measured ones. This layer's mean shift is negative from the blank and positive from the stack with no layer, so the calculation doesn't show which way it moves a threshold.", "threshold_shift_of_all_cells_V": {"mean": -0.099, "standard_error": 0.079, "cells": 126, "mean_from_the_stack_with_no_layer": 0.168}, "r2SCAN": {"vacuum_step_hafnia_less_silica_eV": -0.724, "slab_gap_eV": 3.01, "highest_filled_state_shares": {"O": 0.94, "Si": 0.0, "Hf": 0.05, "B": 0.0, "Nb": 0.0}, "lowest_empty_state_shares": {"O": 0.32, "Si": 0.01, "Hf": 0.02, "B": 0.0, "Nb": 0.64}, "threshold_shift_V": 0.27, "largest_force_left_eV_per_angstrom": 2.065, "dopants": {"B": {"effective_coordination_number": 3.09, "oxygen_bond_angstrom": 1.398, "share_of_its_oxygens_on_Si": 0.07, "share_of_its_oxygens_on_Hf": 0.8}, "Nb": {"effective_coordination_number": 4.55, "oxygen_bond_angstrom": 1.916, "share_of_its_oxygens_on_Si": 0.22, "share_of_its_oxygens_on_Hf": 0.89}}, "Si_O_Si_bridges": 44, "oxygens_on_one_Si": 8, "O_O_bonds": 0}, "structure_from_the_learned_potentials": {"cell_angstrom": [10.5, 10.5, 29.0], "elements": "O O Si Si Si O O O Si O O Si O O Si O Si O Si Si O O O O O Si O Si O O O O Si O Si Si O O Si O O O O Si O O O O O O Si O O Si O O O O O O Si O Si O Si Si O O O Si Si O O O O O O O Hf O O Hf O Hf O Hf Hf O Hf O Hf Hf O O Hf O O O Hf O O O O O O Hf O O Hf O O Hf O O Hf O Hf O Hf O Hf Hf Hf O Hf O Hf O O O Hf O O O O O O O O O Hf O O Hf B O O O O B O O Nb O B O O B O O O O B Nb B O", "tags": "1110001110011001101110100001111000000010001001111010111100111110101110002211112111212211122112112221222112211121111121111221221112121211221111121111111111111111111111", "positions_angstrom": [[4.207, 9.154, 10.486], [9.74, 0.515, 10.833], [0.956, 6.526, 10.928], [5.177, 0.056, 6.905], [10.236, 8.836, 7.29], [8.065, 0.122, 8.604], [3.296, 3.541, 12.184], [1.957, 10.313, 10.719], [6.715, 1.321, 12.21], [1.141, 4.42, 7.684], [4.697, 5.555, 5.724], [1.838, 3.484, 11.508], [7.561, 0.464, 13.376], [2.021, 5.082, 5.319], [1.091, 3.98, 6.118], [2.025, 7.672, 11.375], [5.149, 6.541, 16.234], [6.965, 6.523, 6.867], [9.078, 10.019, 9.76], [4.853, 4.839, 9.538], [1.085, 6.414, 9.325], [5.476, 10.496, 8.468], [8.154, 6.711, 9.287], [4.266, 1.364, 6.506], [8.49, 2.088, 6.875], [3.159, 6.142, 5.85], [2.283, 10.496, 5.534], [4.991, 0.018, 10.001], [7.929, 2.219, 11.698], [1.666, 2.498, 10.229], [5.203, 6.186, 10.402], [9.384, 10.019, 6.495], [2.674, 8.983, 6.048], [4.204, 9.258, 6.625], [2.622, 1.268, 6.518], [8.585, 3.684, 6.531], [8.774, 4.814, 7.712], [2.877, 6.382, 7.437], [2.352, 1.1, 9.726], [6.706, 0.15, 6.298], [2.934, 7.616, 5.166], [1.292, 8.655, 6.879], [3.29, 9.183, 13.013], [8.154, 0.487, 7.026], [1.854, 2.555, 5.939], [8.284, 8.899, 10.652], [3.22, 4.753, 9.399], [5.47, 9.746, 14.445], [5.306, 3.603, 10.48], [9.471, 7.399, 7.098], [4.914, 3.56, 12.066], [7.084, 4.106, 5.94], [7.41, 6.648, 11.775], [4.542, 8.516, 13.872], [6.144, 0.304, 11.084], [5.229, 7.529, 12.8], [10.009, 3.853, 5.685], [5.543, 4.683, 8.088], [4.337, 7.655, 15.28], [9.952, 6.936, 11.299], [8.466, 7.301, 10.753], [5.514, 4.934, 12.699], [2.844, 9.082, 11.4], [2.164, 1.002, 8.078], [5.842, 6.328, 11.915], [2.068, 5.464, 8.5], [0.911, 2.662, 12.635], [3.93, 1.25, 10.041], [9.216, 2.855, 14.066], [8.352, 6.4, 7.73], [6.032, 5.204, 6.614], [10.206, 9.215, 8.871], [9.287, 3.388, 22.19], [1.781, 10.248, 21.571], [9.988, 1.867, 20.467], [10.164, 5.301, 19.788], [1.913, 10.201, 18.465], [2.382, 5.1, 19.933], [3.223, 8.649, 22.019], [7.978, 8.389, 14.713], [7.632, 4.5, 20.218], [8.63, 8.554, 18.418], [9.865, 8.732, 23.834], [5.721, 3.645, 20.789], [1.812, 1.653, 23.496], [2.992, 1.612, 21.833], [3.266, 8.745, 18.08], [4.946, 5.783, 20.861], [9.467, 1.346, 12.657], [4.041, 3.43, 21.985], [8.598, 1.469, 21.985], [8.17, 1.55, 17.934], [4.74, 7.01, 17.854], [6.722, 4.804, 22.73], [5.861, 0.128, 20.841], [6.716, 6.357, 15.963], [9.678, 7.082, 21.948], [7.124, 7.795, 23.761], [5.849, 6.668, 22.809], [1.928, 1.77, 20.0], [9.792, 10.223, 21.694], [1.416, 3.604, 21.696], [1.892, 8.7, 23.649], [6.948, 2.038, 21.073], [9.166, 0.083, 18.836], [0.538, 6.975, 23.409], [1.635, 6.864, 21.711], [2.858, 1.444, 17.042], [5.943, 7.405, 19.837], [4.66, 1.715, 20.411], [1.804, 5.079, 23.719], [3.281, 5.168, 18.001], [0.462, 4.335, 14.345], [7.032, 3.387, 17.857], [0.338, 3.172, 16.442], [4.226, 5.196, 16.246], [8.631, 5.292, 21.95], [9.395, 6.834, 17.479], [0.766, 3.364, 19.727], [9.293, 4.619, 16.438], [1.053, 6.876, 19.71], [2.935, 5.225, 22.01], [0.423, 3.437, 23.39], [8.8, 5.279, 13.93], [8.294, 8.591, 22.356], [9.807, 1.472, 23.677], [0.442, 0.14, 19.908], [7.888, 1.025, 16.093], [7.453, 8.973, 20.109], [7.291, 10.385, 22.353], [8.76, 6.506, 15.489], [9.828, 5.262, 23.73], [1.535, 2.384, 14.953], [5.308, 8.44, 21.572], [7.327, 6.901, 21.398], [2.883, 8.212, 20.007], [3.853, 6.815, 23.071], [4.219, 0.072, 22.257], [6.794, 9.306, 17.188], [10.429, 8.495, 19.53], [8.554, 5.043, 18.4], [6.498, 0.647, 18.726], [4.92, 4.003, 18.762], [0.599, 10.322, 23.283], [9.535, 4.177, 14.07], [5.079, 2.277, 17.077], [9.639, 3.057, 18.292], [2.126, 6.937, 17.946], [0.537, 1.213, 17.091], [4.167, 1.252, 17.135], [4.631, 10.433, 17.23], [7.403, 6.752, 18.718], [0.253, 9.3, 15.354], [5.491, 2.231, 12.773], [5.666, 3.221, 17.858], [1.942, 9.757, 16.231], [5.121, 9.262, 19.094], [1.047, 3.103, 13.978], [1.25, 4.995, 11.449], [1.625, 3.977, 17.741], [9.458, 9.35, 16.625], [0.058, 7.541, 14.91], [1.778, 0.498, 17.172], [7.216, 9.944, 15.167], [5.858, 10.066, 18.018], [10.23, 10.427, 13.952]]}, "structure_after_r2SCAN": {"cell_angstrom": [10.5, 10.5, 29.0], "elements": "O O Si Si Si O O O Si O O Si O O Si O Si O Si Si O O O O O Si O Si O O O O Si O Si Si O O Si O O O O Si O O O O O O Si O O Si O O O O O O Si O Si O Si Si O O O Si Si O O O O O O O Hf O O Hf O Hf O Hf Hf O Hf O Hf Hf O O Hf O O O Hf O O O O O O Hf O O Hf O O Hf O O Hf O Hf O Hf O Hf Hf Hf O Hf O Hf O O O Hf O O O O O O O O O Hf O O Hf B O O O O B O O Nb O B O O B O O O O B Nb B O", "tags": "1110001110011001101110100001111000000010001001111010111100111110101110002211112111212211122112112221222112211121111121111221221112121211221111121111111111111111111111", "positions_angstrom": [[4.077, 9.207, 10.385], [9.721, 0.564, 10.772], [0.858, 6.558, 10.853], [5.177, 0.056, 6.905], [10.236, 8.836, 7.29], [8.065, 0.122, 8.604], [3.182, 3.527, 12.148], [1.828, 10.38, 10.613], [6.625, 1.415, 12.174], [1.141, 4.42, 7.684], [4.697, 5.555, 5.724], [1.739, 3.52, 11.447], [7.451, 0.577, 13.349], [2.021, 5.082, 5.319], [1.091, 3.98, 6.118], [1.894, 7.735, 11.28], [4.44, 6.491, 15.937], [6.965, 6.523, 6.867], [9.079, 10.027, 9.734], [4.821, 4.882, 9.51], [1.038, 6.428, 9.256], [5.476, 10.496, 8.468], [8.1, 6.744, 9.267], [4.266, 1.364, 6.506], [8.49, 2.088, 6.875], [3.159, 6.142, 5.85], [2.283, 10.496, 5.534], [4.914, 0.064, 9.977], [7.853, 2.28, 11.61], [1.587, 2.542, 10.17], [5.09, 6.279, 10.304], [9.384, 10.019, 6.495], [2.674, 8.983, 6.048], [4.204, 9.258, 6.625], [2.622, 1.268, 6.518], [8.585, 3.684, 6.531], [8.774, 4.814, 7.712], [2.877, 6.382, 7.437], [2.301, 1.161, 9.697], [6.706, 0.15, 6.298], [2.934, 7.616, 5.166], [1.292, 8.655, 6.879], [3.049, 9.344, 12.862], [8.154, 0.487, 7.026], [1.854, 2.555, 5.939], [8.27, 8.95, 10.643], [3.194, 4.72, 9.378], [5.154, 9.909, 14.283], [5.268, 3.681, 10.493], [9.471, 7.399, 7.098], [4.796, 3.675, 12.057], [7.084, 4.106, 5.94], [7.22, 6.807, 11.709], [4.257, 8.663, 13.723], [6.038, 0.361, 11.086], [4.994, 7.688, 12.667], [10.009, 3.853, 5.685], [5.543, 4.683, 8.088], [3.842, 7.753, 15.034], [9.846, 6.91, 11.263], [8.371, 7.346, 10.733], [5.276, 5.114, 12.646], [2.698, 9.149, 11.273], [2.164, 1.002, 8.078], [5.65, 6.484, 11.834], [2.068, 5.464, 8.5], [0.732, 2.761, 12.544], [3.875, 1.316, 10.023], [9.007, 2.926, 14.045], [8.352, 6.4, 7.73], [6.032, 5.204, 6.614], [10.206, 9.215, 8.871], [8.427, 3.42, 21.746], [0.922, 10.28, 21.128], [9.206, 1.871, 20.085], [9.303, 5.37, 19.393], [1.338, 10.263, 18.209], [1.553, 5.122, 19.475], [2.364, 8.68, 21.576], [7.314, 8.379, 14.436], [6.759, 4.567, 19.779], [7.824, 8.617, 18.038], [9.006, 8.764, 23.391], [4.867, 3.64, 20.306], [0.952, 1.685, 23.052], [2.133, 1.644, 21.39], [2.482, 8.646, 17.569], [4.101, 5.768, 20.427], [9.435, 1.4, 12.522], [3.181, 3.462, 21.542], [7.739, 1.501, 21.542], [7.201, 1.682, 18.025], [3.977, 6.939, 17.515], [5.863, 4.836, 22.287], [5.035, 0.061, 20.378], [6.007, 6.235, 15.712], [8.818, 7.114, 21.505], [6.265, 7.827, 23.317], [4.989, 6.7, 22.366], [1.132, 1.851, 19.56], [8.932, 10.255, 21.251], [0.557, 3.636, 21.253], [1.033, 8.732, 23.206], [6.364, 2.022, 20.138], [8.285, 0.11, 18.531], [-0.321, 7.006, 22.966], [0.776, 6.896, 21.267], [2.164, 1.445, 16.681], [5.083, 7.37, 19.414], [3.928, 1.765, 20.092], [0.945, 5.111, 23.275], [2.308, 5.044, 17.49], [-0.091, 4.808, 13.566], [6.146, 3.529, 17.423], [-0.761, 2.979, 16.118], [3.414, 5.224, 15.823], [7.772, 5.324, 21.507], [8.59, 6.921, 17.061], [-0.084, 3.429, 19.319], [8.596, 4.651, 16.115], [0.256, 6.898, 19.254], [2.076, 5.257, 21.567], [-0.436, 3.468, 22.947], [8.017, 5.16, 13.616], [7.435, 8.623, 21.912], [8.948, 1.503, 23.234], [-0.362, 0.173, 19.462], [7.383, 1.217, 16.124], [6.608, 9.012, 19.72], [6.432, 10.417, 21.91], [7.989, 6.483, 15.103], [8.968, 5.294, 23.287], [0.993, 3.092, 14.975], [4.449, 8.472, 21.129], [6.47, 6.937, 20.975], [2.05, 8.162, 19.561], [2.994, 6.847, 22.628], [3.36, 0.104, 21.814], [6.092, 9.314, 16.844], [9.682, 8.562, 19.056], [7.697, 5.117, 17.983], [5.517, 0.589, 18.32], [3.97, 3.917, 18.285], [-0.26, 10.353, 22.84], [9.079, 4.334, 13.698], [4.376, 2.246, 16.549], [8.74, 3.115, 18.018], [1.305, 6.87, 17.47], [-0.137, 1.138, 16.963], [3.484, 1.206, 16.649], [3.884, 10.377, 16.706], [6.631, 6.838, 18.358], [-0.296, 9.126, 15.097], [5.456, 2.38, 12.754], [4.81, 3.262, 17.36], [1.326, 9.346, 16.004], [4.288, 9.193, 18.623], [0.606, 3.583, 13.788], [1.231, 5.044, 11.343], [0.638, 3.928, 17.38], [8.728, 9.501, 16.199], [-0.647, 7.434, 14.577], [1.129, 0.666, 17.159], [6.898, 10.05, 15.047], [5.02, 10.003, 17.575], [10.103, 10.44, 13.734]]}, "run_times": ["melt and quench of 2 cells with the learned potential PET-MAD, 64 runs (166 atoms): 2,622 to 7,358 s each on 4 vCPUs (AMD EPYC, Intel Xeon).", "r²SCAN relaxation, 128 runs (166 atoms): 108 to 1,376 s each on 16 vCPUs (AMD EPYC, Intel Xeon).", "HSE06 single point, 4 runs (166 atoms): 600 to 848 s each on 16 vCPUs (AMD EPYC, Intel Xeon)."]}